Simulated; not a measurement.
{"formula": "PaH3F9", "space_group": "Cc", "property": "relaxed structure and formation energy", "method": {"name": "r²SCAN+rVV10", "program": "dft", "known_error": "On molecular and organic crystals with hydrogen in our tests, none with a Hubbard U, it put 14 formation energies 0.1 eV per atom below their measured enthalpies, and made volumes 5% too small, on average. Its competing phases and elements may have used any of our builds. Put on one zero, their energies agreed within 0.13 meV per atom in nine of ten, but about one magnetic run in fifty ended in another state."}, "notes": ["DFT took every step of the relaxation. No distortion of lower symmetry was looked for, except any that an order of spins or orbitals brings, so the crystal may be unstable against one.", "The values with spin–orbit coupling rest on a further run, with no atom moved and the spins started along c. All the others leave it out. With Pa to Cm we haven't tested the coupling's effect on the formation energy against measurement, and it can differ much between functionals and between programs.", "The hull is built from a list of measured and predicted phases of these elements, in the same method. Most of those were relaxed by a learned potential and then loosely by DFT, which in a few left the potential's cell as it was.", "In our tests the cohesive energies of Th to Cm missed by up to 1 eV per atom.", "The formation energy leaves out zero-point energy, which matters with so much hydrogen.", "A label such as H1 counts that element's sites, in the structure's order.", "The formation energy is relative to tetragonal Pa, H₂ molecules and F₂ molecules.", "Our list of phases has no other structure of this formula, so none was compared.", "Few compounds of Pa have been made, so a missing competing phase is likelier than usual.", "Protactinium has no stable isotope, so this crystal is radioactive.", "Where the moments lie on non-metals, the gap in r²SCAN+rVV10 can be far narrower than a hybrid functional's.", "With spin–orbit coupling a gap in r²SCAN+rVV10 is usually too narrow, so it needn't be nearer the real one than the gap without.", "r²SCAN+rVV10 can choose the wrong magnetic order, or give one to a crystal that really has none."], "caution": "Some of these results are doubtful; see the notes after them.", "structure": {"cell": {"a": 12.86, "b": 8.001, "c": 8.52, "beta": 126.74}, "sites": [["Pa", "4a", 0, 0.0675, 0], ["H", "4a", 0.0281, 0.4025, 0.8411], ["H", "4a", 0.0886, 0.4077, 0.2674], ["H", "4a", 0.1873, 0.269, 0.6499], ["F", "4a", 0.0707, 0.2298, 0.2468], ["F", "4a", 0.0899, 0.4699, 0.7712], ["F", "4a", 0.1201, 0.1535, 0.6619], ["F", "4a", 0.1719, 0.1172, 0.048], ["F", "4a", 0.2361, 0.3577, 0.6316], ["F", "4a", 0.3156, 0.3587, 0.375], ["F", "4a", 0.4004, 0.2951, 0.8758], ["F", "4a", 0.4808, 0.147, 0.3895], ["F", "4a", 0.4436, 0.4541, 0.2011]], "relaxed_in": "r²SCAN+rVV10", "before_relaxation": {"source": "a calculated one from the Alexandria database", "space_group": "Cc", "cell": {"a": 13.214, "b": 8.294, "c": 8.769, "beta": 126.83}, "sites": [["Pa", "4a", 0, 0.0738, 0], ["H", "4a", 0.0077, 0.3913, 0.8096], ["H", "4a", 0.0658, 0.4185, 0.2444], ["H", "4a", 0.209, 0.224, 0.6748], ["F", "4a", 0.0521, 0.2573, 0.2147], ["F", "4a", 0.0735, 0.4596, 0.7615], ["F", "4a", 0.1349, 0.1264, 0.6816], ["F", "4a", 0.169, 0.1389, 0.0575], ["F", "4a", 0.2612, 0.3017, 0.6521], ["F", "4a", 0.3119, 0.3905, 0.364], ["F", "4a", 0.4236, 0.301, 0.9159], ["F", "4a", 0.456, 0.1669, 0.3476], ["F", "4a", 0.4614, 0.4767, 0.2231]]}}, "values": {"formation_energy_eV_per_atom": -2.561, "energy_above_hull_meV_per_atom": 88, "cohesive_energy_eV_per_atom": 4.24, "band_gap_eV": 2.01, "gap_is_direct": false, "least_direct_gap_eV": 2.03, "density_g_per_cm3": 3.83, "volume_Å3_per_atom": 13.51, "magnetic_order": "ferromagnetic", "kind_of_order_is_decided_in_this_method": false, "net_moment_μB_per_formula_unit": 1.0, "formation_energy_with_spin_orbit_eV_per_atom": -2.569, "band_gap_with_spin_orbit_eV": 1.79, "dimensions_of_bonding": 1, "is_polar": true, "nearest_neighbours_Å": {"H–F": 0.98, "F–F": 1.95, "Pa–F": 2.02}, "neighbours": {"Pa": "8 F at 2.02 to 2.43 Å", "H1 and H2": "1 F at 0.98 to 1.00 Å, facing 1 F at 1.36 to 1.44 Å (F–H···F 173 to 179°)", "H3": "2 F at 1.02 and 1.31 Å (177° apart)", "F1 and F3": "1 H at 1.31 to 1.44 Å and 1 Pa at 2.16 to 2.21 Å", "F2 and F5": "1 H at 0.98 to 1.02 Å", "F4 and F6": "1 Pa at 2.02 to 2.03 Å", "F7": "1 F at 1.95 Å and 1 Pa at 2.43 Å", "F8": "1 H at 1.00 Å and 1 Pa at 2.43 Å", "F9": "2 Pa at 2.20 and 2.40 Å (146° apart)"}, "lowest_mixture_of_other_formulas": [{"formula": "HF", "space_group": "Cmc2_1", "share_of_atoms": 0.462, "formation_energy_eV_per_atom": -1.678, "structure_is_from": "our own calculations"}, {"formula": "PaF5", "space_group": "I-42d", "share_of_atoms": 0.462, "formation_energy_eV_per_atom": -4.044, "structure_is_from": "our own calculations"}, {"formula": "F2", "space_group": "Cmce", "share_of_atoms": 0.077, "formation_energy_eV_per_atom": -0.092, "structure_is_from": "the Materials Project"}], "energy_above_that_mixture_meV_per_atom": 88}, "notes_on_the_results": {"notes": ["The lowest orders that were compared lie within 1 meV per magnetic atom of each other, so in this method the crystal would order only below about 10 K, if at all, unless other pairs of spins couple more strongly.", "The crystal's relaxation moved far from the starting structure.", "Through its 8 F, Pa shares corners with 2 Pa.", "The strongest bonds, judged by their lengths, form chains and separate HF groups, and the shortest contact between those is H–F at 1.36 Å. Between atoms other than H it is F–F at 1.95 Å.", "Started from a learned potential's guess instead, DFT ends with 26 of the 26 atoms over 0.15 Å from the places that are given, by up to 1.19 Å for F, in a cell that is strained by up to 22%. That is 84 meV higher for all 26 atoms together, though on another k-mesh.", "The magnetic order is undecided, since the lowest states are too close to rank with confidence.", "The band gap is indirect, from a point near k = (0.25, 0.25, −0.25) to the zone-boundary point k = (1, 0, 0). Both edges of the gap belong to the minority spin. The least direct gap within one spin lies at a point near k = (0.33, 0.33, −0.33). Here k is in the reciprocal axes of the conventional cell."]}, "run_times": {"relaxation_and_ground_state": ["The learned potential PET-MAD, first guess at the structure, which DFT may not use (26 atoms): 21 s on 4 vCPUs (AMD EPYC).", "r²SCAN+rVV10 single point, 21 runs (spin-polarised): from 6 s (26 atoms, 18 k-points, light settings) to 35 s (52 atoms, 18 k-points, light settings) on 16 vCPUs (Intel Xeon), summing to 6.6 min.", "r²SCAN+rVV10 single point, 4 runs (26 atoms, light settings): from 15 s (16 k-points) to 26 s (18 k-points, spin-polarised) on 4 vCPUs (Intel Xeon), summing to 81 s.", "r²SCAN+rVV10 relaxation, 10 runs (spin-polarised): from 24 s (26 atoms, 128 k-points, 2 steps) to 4.2 min (26 atoms, 60 k-points, 26 steps) on 16 vCPUs (Intel Xeon), summing to 13 min.", "r²SCAN+rVV10 single point with band energies, 3 runs (26 atoms, spin-polarised): from 14 s (16 k-points, bands at 15 k-points) to 80 s (128 k-points, bands at 46 k-points) on 16 vCPUs (Intel Xeon), summing to 2.4 min.", "r²SCAN+rVV10+SOC single point with band energies, 2 runs (26 atoms, 16 k-points): 38 s (bands at 15 k-points) and 62 s (with a search for the band edges over many further k-points) on 16 vCPUs (Intel Xeon).", "Together these used 6.4 vCPU-hours."]}}